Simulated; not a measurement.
{"material": "amorphous SiO₂/largely crystalline HfO₂ with an oxide layer of 50% Ca and 50% Ga", "family": "dipole layers between amorphous silica and largely crystalline hafnia", "design": {"dopant": "Ca", "codopant": "Ga", "share": 50}, "added_cations_1e14_per_cm2": {"Ca": 3.63, "Ga": 3.63}, "method": "Learned potentials made this structure. NEP89 quenched the two films, and PET-MAD relaxed them, and then, with every mass set to 25 u, melted the middle of the stack at 5000 K, held it at 3200 K for 4.5 ps, cooled it to 1400 K in 9 ps and then to 100 K, and relaxed it. r²SCAN at 500 eV (PAW, Γ point, dipole correction) then relaxed it for up to 12 steps, towards 0.12 eV/Å. Atoms tagged 0 stayed where the potentials put them, and those tagged 2 moved as one body. The undoped stacks' and crystalline oxides' values were calculated beforehand in the DFT code, with the same PAW files. A threshold shift is the vacuum step of a blank, which is the same stack with a layer of HfO₂, less this stack's.", "check_against_measurements": "This method missed its check: for six elements, differences between mean shifts were 0.32 V off, where 0.25 was allowed and predicting no change gives 0.44. That supports a large change's direction, and not its size. The other quantities are unchecked. No measured shift was compared for Ca. No measured shift was compared for Ga.", "limits": "There is no silicon channel, gate metal or fixed charge, and the layer was put at the interface by hand. The potentials have no explicit long-range electrostatics. PET-MAD's energies favour large dipoles more than r²SCAN's do, so it probably exaggerates differences between layers. The slab's free faces can set its gap. The melt's height is fixed by an assumed volume for each oxide, which the added thickness mostly repeats.", "note": "This is one small glass. Its step scatters from glass to glass by 0.6 to 1.2 V, depending on the layer, so only the mean of many is a prediction. A state's shares are as the DFT code divides it among the atoms, and another division would give other shares.", "zero_of_the_shifts": "The blank only adds HfO₂ to HfO₂, which should shift nothing, yet its vacuum step lies 0.26 ± 0.05 V from that of the stack with no layer, for an unknown cause. So the zero of these shifts is unsure by about that much, and those from the blank were mostly more negative than the measured ones.", "threshold_shift_of_all_cells_V": {"mean": -0.454, "standard_error": 0.081, "cells": 127, "mean_from_the_stack_with_no_layer": -0.193}, "r2SCAN": {"vacuum_step_hafnia_less_silica_eV": -2.321, "slab_gap_eV": 4.001, "highest_filled_state_shares": {"O": 0.95, "Si": 0.02, "Hf": 0.01, "Ca": 0.0, "Ga": 0.01}, "lowest_empty_state_shares": {"O": 0.39, "Si": 0.0, "Hf": 0.61, "Ca": 0.0, "Ga": 0.0}, "threshold_shift_V": 1.045, "largest_force_left_eV_per_angstrom": 0.113, "dopants": {"Ca": {"effective_coordination_number": 4.74, "oxygen_bond_angstrom": 2.361, "share_of_its_oxygens_on_Si": 0.44, "share_of_its_oxygens_on_Hf": 0.61}, "Ga": {"effective_coordination_number": 4.08, "oxygen_bond_angstrom": 1.865, "share_of_its_oxygens_on_Si": 0.47, "share_of_its_oxygens_on_Hf": 0.53}}, "Si_O_Si_bridges": 43, "oxygens_on_one_Si": 10, "O_O_bonds": 0}, "structure_from_the_learned_potentials": {"cell_angstrom": [10.5, 10.5, 29.0], "elements": "O O O O O O Si O Si Si Si O O O O O Si Si Si O O O O O O Si Si Si O O O Si O O O O Si O O O O Si O O O O Si Si O O Si Si O O Si O O O O O Si Si Si Si O O O Si O O O Si O O Hf O O Hf Hf Hf O O O Hf O O O O Hf O O O Hf O O Hf O O O O Hf O Hf O O Hf O O O O O O Hf Hf Hf O Hf Hf O O O Hf Hf O Hf O O O Hf O Hf O O O O O O O O Hf Hf O O Hf O O O O Ca O Ca O Ga Ca O Ga O O Ca O Ga Ga", "tags": "010001100100101110101101100111011110100001101111011100001100000110101010222211121121122122122121222111221222211122111111122211121211212121222211111111111111111111", "positions_angstrom": [[2.609, 7.785, 8.51], [4.892, 4.7, 12.16], [5.663, 5.964, 8.727], [4.306, 8.141, 6.562], [8.296, 1.01, 6.398], [6.85, 6.626, 12.81], [9.58, 1.239, 12.514], [8.242, 5.737, 7.722], [5.286, 4.387, 8.661], [9.036, 4.101, 11.626], [10.488, 8.053, 6.676], [6.395, 3.799, 7.651], [3.064, 2.512, 12.039], [2.153, 3.563, 5.942], [5.303, 3.534, 10.01], [1.233, 9.79, 9.681], [0.949, 0.713, 15.016], [8.825, 5.439, 6.235], [1.305, 8.199, 9.364], [3.838, 4.085, 7.999], [4.582, 0.822, 10.481], [2.128, 1.815, 15.259], [0.274, 1.742, 6.232], [7.461, 3.956, 11.314], [8.438, 8.42, 11.863], [6.728, 1.001, 6.728], [0.624, 3.317, 6.476], [4.58, 9.275, 13.218], [7.683, 6.751, 10.069], [9.972, 0.809, 11.025], [6.477, 1.127, 8.356], [5.733, 0.232, 9.507], [1.613, 9.78, 15.294], [6.075, 9.333, 12.624], [5.69, 2.219, 12.298], [6.797, 8.0, 7.746], [0.925, 3.516, 9.596], [1.538, 8.068, 6.158], [9.853, 0.628, 8.426], [2.889, 5.972, 6.486], [6.051, 10.086, 6.305], [2.159, 7.318, 12.298], [1.323, 1.938, 9.686], [4.785, 4.361, 5.582], [3.957, 0.253, 13.024], [2.053, 4.464, 10.196], [4.259, 1.455, 11.958], [0.364, 0.646, 9.691], [9.567, 6.902, 5.938], [10.001, 3.812, 10.384], [7.45, 9.731, 11.888], [7.944, 6.852, 11.667], [9.976, 4.324, 5.906], [4.895, 9.647, 8.626], [7.15, 6.618, 8.539], [6.222, 2.207, 5.745], [2.608, 5.794, 12.662], [1.5, 7.481, 10.808], [7.487, 4.775, 5.473], [0.604, 3.731, 8.03], [3.409, 4.463, 6.465], [5.507, 8.925, 7.308], [6.265, 3.812, 6.031], [5.905, 3.627, 11.515], [3.643, 8.129, 12.502], [0.049, 7.833, 8.327], [9.332, 2.891, 12.74], [2.859, 7.511, 6.926], [9.126, 5.689, 12.106], [9.984, 9.557, 6.327], [8.186, 0.42, 12.743], [9.77, 0.587, 6.819], [8.7, 3.714, 21.513], [1.707, 8.966, 21.52], [6.95, 10.379, 21.999], [3.45, 1.32, 23.528], [10.439, 4.928, 19.702], [6.952, 1.151, 18.001], [1.557, 3.69, 19.385], [5.202, 2.466, 23.101], [1.846, 4.966, 17.781], [3.603, 4.042, 15.7], [3.455, 9.011, 23.479], [10.437, 0.961, 18.136], [6.82, 7.728, 19.526], [1.703, 6.244, 21.711], [6.953, 6.57, 23.523], [8.598, 10.31, 17.95], [6.952, 5.129, 21.997], [1.702, 3.716, 21.516], [1.738, 2.395, 17.846], [5.205, 3.712, 21.514], [3.451, 10.378, 22.002], [5.098, 7.494, 17.64], [8.702, 8.963, 21.517], [7.091, 6.426, 18.014], [10.453, 6.57, 23.525], [5.2, 0.992, 21.713], [6.952, 1.321, 23.523], [6.625, 4.831, 15.147], [10.435, 5.97, 17.43], [3.475, 7.667, 19.472], [8.701, 2.467, 23.098], [3.453, 3.761, 23.473], [3.521, 10.177, 19.838], [1.704, 7.715, 23.103], [1.702, 0.993, 21.712], [10.451, 1.321, 23.525], [3.454, 6.568, 23.523], [4.915, 2.363, 18.015], [8.539, 4.943, 17.628], [7.242, 7.591, 16.268], [10.452, 10.38, 22.001], [3.452, 5.129, 21.997], [8.538, 8.946, 19.408], [10.406, 9.904, 19.847], [5.341, 3.736, 19.421], [3.188, 6.508, 17.781], [7.017, 4.988, 19.838], [5.499, 10.061, 17.492], [5.465, 4.974, 17.778], [5.203, 7.716, 23.099], [1.702, 2.466, 23.101], [10.451, 9.012, 23.476], [5.135, 8.911, 19.341], [2.788, 7.124, 15.992], [10.44, 2.355, 19.671], [8.702, 0.99, 21.711], [1.818, 8.973, 19.404], [5.2, 8.964, 21.514], [5.468, 3.667, 16.193], [6.827, 10.23, 19.838], [5.203, 6.241, 21.708], [0.178, 4.276, 16.037], [6.949, 9.012, 23.473], [10.273, 1.122, 16.084], [6.952, 3.763, 23.475], [6.712, 2.044, 16.178], [10.449, 3.763, 23.472], [10.452, 5.131, 21.998], [8.703, 7.716, 23.102], [8.703, 6.242, 21.711], [1.566, 10.245, 17.942], [8.72, 3.635, 19.344], [6.992, 10.177, 10.394], [10.304, 7.09, 15.82], [3.46, 4.547, 19.83], [6.978, 2.46, 19.565], [3.328, 0.836, 17.119], [4.777, 8.752, 14.749], [8.295, 6.467, 14.627], [1.117, 7.826, 13.381], [1.327, 7.971, 15.181], [8.854, 2.958, 15.682], [1.312, 7.367, 18.28], [1.852, 3.48, 16.147], [8.757, 2.295, 17.828], [0.216, 0.838, 13.561], [4.823, 6.155, 13.821], [9.04, 7.288, 18.432], [5.737, 8.633, 16.275], [3.067, 4.304, 11.686]]}, "structure_after_r2SCAN": {"cell_angstrom": [10.5, 10.5, 29.0], "elements": "O O O O O O Si O Si Si Si O O O O O Si Si Si O O O O O O Si Si Si O O O Si O O O O Si O O O O Si O O O O Si Si O O Si Si O O Si O O O O O Si Si Si Si O O O Si O O O Si O O Hf O O Hf Hf Hf O O O Hf O O O O Hf O O O Hf O O Hf O O O O Hf O Hf O O Hf O O O O O O Hf Hf Hf O Hf Hf O O O Hf Hf O Hf O O O Hf O Hf O O O O O O O O Hf Hf O O Hf O O O O Ca O Ca O Ga Ca O Ga O O Ca O Ga Ga", "tags": "010001100100101110101101100111011110100001101111011100001100000110101010222211121121122122122121222111221222211122111111122211121211212121222211111111111111111111", "positions_angstrom": [[2.609, 7.785, 8.51], [4.844, 4.766, 12.06], [5.663, 5.964, 8.727], [4.306, 8.141, 6.562], [8.296, 1.01, 6.398], [6.827, 6.645, 12.74], [9.45, 1.264, 12.439], [8.242, 5.737, 7.722], [5.286, 4.387, 8.661], [8.994, 4.14, 11.597], [10.488, 8.053, 6.676], [6.395, 3.799, 7.651], [3.041, 2.575, 12.034], [2.153, 3.563, 5.942], [5.309, 3.496, 9.979], [1.209, 9.792, 9.712], [0.713, 0.82, 14.929], [8.825, 5.439, 6.235], [1.293, 8.206, 9.35], [3.838, 4.085, 7.999], [4.569, 0.854, 10.477], [1.829, 1.974, 15.186], [0.274, 1.742, 6.232], [7.416, 4.024, 11.29], [8.397, 8.463, 11.876], [6.728, 1.001, 6.728], [0.624, 3.317, 6.476], [4.458, 9.312, 13.123], [7.71, 6.779, 10.049], [9.829, 0.818, 10.958], [6.477, 1.127, 8.356], [5.71, 0.248, 9.497], [1.434, 9.922, 15.25], [5.992, 9.331, 12.623], [5.651, 2.283, 12.306], [6.797, 8.0, 7.746], [0.892, 3.52, 9.597], [1.538, 8.068, 6.158], [9.853, 0.628, 8.426], [2.889, 5.972, 6.486], [6.051, 10.086, 6.305], [2.08, 7.36, 12.249], [1.282, 1.942, 9.738], [4.785, 4.361, 5.582], [3.904, 0.319, 13.002], [2.011, 4.486, 10.181], [4.226, 1.515, 11.936], [0.329, 0.645, 9.702], [9.567, 6.902, 5.938], [9.96, 3.825, 10.368], [7.37, 9.74, 11.89], [7.956, 6.888, 11.641], [9.976, 4.324, 5.906], [4.895, 9.647, 8.626], [7.15, 6.618, 8.539], [6.222, 2.207, 5.745], [2.569, 5.859, 12.651], [1.405, 7.445, 10.77], [7.487, 4.775, 5.473], [0.604, 3.731, 8.03], [3.409, 4.463, 6.465], [5.507, 8.925, 7.308], [6.265, 3.812, 6.031], [5.869, 3.668, 11.483], [3.544, 8.212, 12.328], [0.049, 7.833, 8.327], [9.232, 2.91, 12.705], [2.859, 7.511, 6.926], [9.118, 5.719, 12.09], [9.984, 9.557, 6.327], [8.065, 0.459, 12.733], [9.77, 0.587, 6.819], [8.32, 3.922, 21.366], [1.327, 9.173, 21.372], [6.57, 10.586, 21.851], [3.07, 1.527, 23.38], [10.071, 5.095, 19.574], [6.588, 1.291, 17.864], [1.174, 3.847, 19.249], [4.822, 2.674, 22.954], [1.453, 5.088, 17.638], [3.239, 4.195, 15.625], [3.076, 9.218, 23.331], [10.069, 1.112, 17.99], [6.469, 7.919, 19.419], [1.324, 6.451, 21.563], [6.573, 6.777, 23.375], [8.226, 10.448, 17.784], [6.572, 5.336, 21.849], [1.323, 3.923, 21.368], [1.357, 2.525, 17.741], [4.825, 3.92, 21.367], [3.072, 10.586, 21.854], [4.727, 7.617, 17.603], [8.322, 9.171, 21.369], [6.752, 6.555, 17.952], [10.074, 6.777, 23.377], [4.821, 1.199, 21.565], [6.573, 1.528, 23.375], [6.294, 4.879, 14.989], [10.096, 6.141, 17.331], [3.112, 7.861, 19.43], [8.321, 2.674, 22.95], [3.074, 3.968, 23.325], [3.15, 10.384, 19.678], [1.324, 7.922, 22.955], [1.323, 1.2, 21.564], [10.072, 1.528, 23.378], [3.074, 6.775, 23.376], [4.538, 2.479, 17.905], [8.207, 5.102, 17.514], [6.868, 7.598, 16.172], [10.072, 10.588, 21.853], [3.073, 5.336, 21.849], [8.171, 9.12, 19.265], [10.026, 10.107, 19.709], [4.974, 3.882, 19.265], [2.836, 6.614, 17.807], [6.644, 5.164, 19.71], [5.166, 10.17, 17.353], [5.181, 5.073, 17.62], [4.823, 7.923, 22.951], [1.322, 2.674, 22.953], [10.072, 9.219, 23.328], [4.769, 9.08, 19.222], [2.45, 7.29, 16.063], [10.05, 2.524, 19.537], [8.322, 1.198, 21.563], [1.44, 9.14, 19.283], [4.821, 9.171, 21.366], [5.099, 3.769, 16.038], [6.46, 10.426, 19.697], [4.823, 6.448, 21.56], [-0.215, 4.411, 15.9], [6.57, 9.219, 23.325], [9.965, 1.216, 15.923], [6.572, 3.97, 23.327], [6.328, 2.138, 16.039], [10.07, 3.97, 23.324], [10.072, 5.338, 21.85], [8.323, 7.923, 22.954], [8.323, 6.45, 21.563], [1.176, 10.371, 17.804], [8.36, 3.785, 19.19], [6.945, 10.168, 10.392], [10.034, 7.28, 15.736], [3.094, 4.792, 19.644], [6.622, 2.641, 19.408], [2.97, 0.943, 17.02], [4.53, 8.71, 14.63], [8.085, 6.504, 14.617], [1.046, 7.901, 13.322], [1.098, 8.121, 15.113], [8.488, 3.022, 15.488], [0.942, 7.458, 18.302], [1.485, 3.644, 16.031], [8.392, 2.435, 17.665], [0.116, 0.833, 13.43], [4.786, 6.262, 13.663], [8.689, 7.45, 18.332], [5.396, 8.689, 16.2], [3.015, 4.363, 11.667]]}, "run_times": ["melt and quench of 2 cells with the learned potential PET-MAD, 64 runs (162 atoms): 1,924 to 5,153 s each on 4 vCPUs (AMD EPYC, Intel Xeon).", "r²SCAN relaxation, 127 runs (162 atoms): 104 to 951 s each on 16 vCPUs (AMD EPYC, Intel Xeon).", "HSE06 single point, 4 runs (162 atoms): 453 to 1,264 s each on 16 vCPUs (AMD EPYC, Intel Xeon)."]}